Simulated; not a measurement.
{"formula": "FePa(PO4)2", "space_group": "P-1", "property": "magnetic ground state among collinear orders", "method": {"name": "r²SCAN+U (U = 2.5 eV on Fe)", "program": "dft", "known_error": "On oxides and halides with a U in our tests, it told rightly whether a magnet has a net moment or is an antiferromagnet in 158 of 184, missed measured ordered moments by 0.3 μB on average, and gave an order to 10 of 11 that really have none."}, "notes": ["The moments are spins alone, and a site's is that within a sphere whose radius is about 0.4 of its atom's shortest bond.", "The values with spin–orbit coupling rest on a further run, with no atom moved and the spins started along c. All the others leave it out.", "Few compounds of Pa have been made, so a missing competing phase is likelier than usual.", "A partly filled 5f shell has several states in r²SCAN, and a calculation can end in one that is up to 0.1 eV per atom above the lowest, with another gap and another ranking of the magnetic orders. An order of the 5f electrons can distort a crystal far more here than it really does: in our tests it strained a cubic one by 3.5%.", "The moments on protactinium are the spins alone, without the orbital moment, which opposes the spin and is usually as large or larger. The real moments on protactinium, and their order, may be quite different, or they may vanish.", "r²SCAN puts the filled 5f levels of protactinium too high and the empty ones too low, so the real gap may be much wider than r²SCAN's, as it was by 1.5 to 2 eV in our tests of three dioxides."], "caution": "Some of these results are doubtful; see the notes after them.", "structure": {"cell": {"a": 5.122, "b": 5.126, "c": 6.69, "alpha": 89.03, "beta": 89.16, "gamma": 60.39}, "sites": [["Fe", "1a", 0, 0, 0], ["Pa", "1b", 0, 0, 0.5], ["P", "2i", 0.3343, 0.3354, 0.2893], ["O", "2i", 0.1581, 0.1847, 0.2186], ["O", "2i", 0.1854, 0.6642, 0.2192], ["O", "2i", 0.3322, 0.3304, 0.518], ["O", "2i", 0.3378, 0.8366, 0.7818]], "relaxed_in": "r²SCAN+U (U = 2.5 eV on Fe)", "starting_structure": "a calculated one from the Alexandria database"}, "values": {"magnetic_order": "antiferromagnetic", "kind_of_order_is_decided_in_this_method": false, "net_moment_μB_per_formula_unit": 0.0, "site_moments_μB": {"Fe": [3.51, -3.51], "Pa": [0.86, -0.86]}, "with_spin_orbit": {"sizes_of_spin_moments_μB": {"Fe": 3.51, "Pa": 0.82}}, "without_it_on_the_same_k_points": {"sizes_of_spin_moments_μB": {"Fe": 3.51, "Pa": 0.86}}, "list_of_orders": [{"order": "the ground state's order (spins opposed in all of the Fe–Pa pairs at 3.35 Å, half of the Fe–Fe pairs at 5.12 Å and all at 5.15 Å)", "energy_meV_per_magnetic_atom": -1.6}, {"order": "Fe opposed to Pa (spins opposed in all of the Fe–Pa pairs at 3.35 Å, none of the Fe–Fe pairs at 5.12 Å and none at 5.15 Å)", "energy_meV_per_magnetic_atom": -1.3}, {"order": "spins opposed in all of the Fe–Pa pairs at 3.35 Å, all of the Fe–Fe pairs at 5.12 Å and none at 5.15 Å", "energy_meV_per_magnetic_atom": -1.2}, {"order": "parallel spins", "energy_meV_per_magnetic_atom": 0}]}, "ground_state": {"method": "r²SCAN+U", "program": "dft", "energy_above_hull_meV_per_atom": 72}, "notes_on_the_results": {"notes": ["By their coarse meshes of k-points, the list's energies can be several meV off.", "The crystal's relaxation began in space group P-3m1 with 12 atoms in the primitive cell, and didn't keep that symmetry.", "The lowest calculated mixture of competing phases rests on the fitted energy of Fe, with which that metal's compounds are usually off by 0.1 eV for each of its atoms, and seldom by over 0.3. Alloys and other metal-rich compounds of Fe are left out in r²SCAN+U, and one of them might lower the mixture.", "The magnetic order is undecided, since the lowest states are too close to rank with confidence. One of them has a net moment of 3.0 μB per formula unit, and the values are for another. Spins are opposed in all of the Fe–Pa pairs at 3.35 Å. The spins form alternating (012) layers, 2.7 Å apart.", "This is the lowest state found from ten collinear starts. The list's distances and energies, per Fe or Pa atom, are from rougher runs with fewer k-points, on the structure to which parallel spins first relaxed. With the two compared states relaxed and with the full k-points, this state lies 1.8 meV per Fe or Pa atom below parallel spins. In the rougher runs, an opposed order at −0.3 meV per Fe or Pa atom has a gap in r²SCAN+U that is 0.05 eV wider than parallel spins'. The list leaves out further states, from −1.0 up.", "Parallel spins gain 7.7 meV per Fe or Pa atom by a distortion that changes the crystal's symmetry, to which an opposed order led, and the comparison allows for that. Much of that gain may come from another filling of the f orbitals, and not from the atoms' moves.", "The electrons with a U may settle in several states, and this is the lowest that a search found in this cell. The orbitals with a U have less symmetry than the starting structure, and the atoms were free to follow. A run that starts from free atoms' orbitals, with high parallel spins, ends instead in another insulating state. That lies 2 meV per atom above the lowest state that a search of the orbitals finds, with both on a starting guess that a learned potential had relaxed and DFT hadn't."]}}